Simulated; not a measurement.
{"formula": "Tl2V8O21", "space_group": "C2/m", "property": "band gap", "method": {"name": "HSE06, without phonons or spin–orbit coupling, but for the values that name the coupling", "program": "dft", "known_error": "In our tests on 25 oxides of early transition metals to which it gave 2 to 4 eV, HSE06 missed the measured gap, mostly an edge of absorption, by 0.4 eV on average, and was usually too wide."}, "notes": ["HSE06's band edges were sought on its k-mesh, at points where the ground state's bands lie at or near their edges, and where its own levels pointed to a narrower gap. So a place that symmetry doesn't fix is usually taken from those bands, and is only rough.", "The change that spin–orbit coupling makes to the gap is from HSE06 made self-consistent with it.", "Coordinates of k are in the reciprocal axes of the conventional cell."], "values": {"band_gap_eV": 2.2, "gap_type": "indirect", "valence_top_at": "near k = (0.02, 0.47, 0.05)", "conduction_bottom_at": "zone-boundary point k = (1, 0, −0.5)", "least_direct_gap_eV": 2.56, "least_direct_gap_at": "near k = (0.89, 0, 0.25)", "band_gap_with_spin_orbit_eV": 2.2, "least_direct_gap_with_spin_orbit_eV": 2.56}, "structure": {"cell": {"a": 15.276, "b": 3.547, "c": 14.994, "beta": 90.26}, "sites": [["Tl", "4i", 0.4738, 0, 0.6869], ["V", "4i", 0.0912, 0, 0.927], ["V", "4i", 0.1702, 0, 0.5246], ["V", "4i", 0.1915, 0, 0.732], ["V", "4i", 0.3114, 0, 0.9273], ["O", "2a", 0, 0, 0], ["O", "4i", 0.0485, 0, 0.8291], ["O", "4i", 0.0951, 0, 0.45], ["O", "4i", 0.1173, 0, 0.6267], ["O", "4i", 0.1941, 0, 0.034], ["O", "4i", 0.2153, 0, 0.8601], ["O", "4i", 0.2858, 0, 0.6882], ["O", "4i", 0.2894, 0, 0.4701], ["O", "4i", 0.3358, 0, 0.2577], ["O", "4i", 0.3816, 0, 0.0472], ["O", "4i", 0.388, 0, 0.8568]], "relaxed_in": "r²SCAN", "starting_structure": "a calculated one from the Materials Project"}, "ground_state": {"method": "r²SCAN", "program": "dft", "energy_above_hull_meV_per_atom": 9, "band_gap_eV": 1.35, "band_gap_with_spin_orbit_eV": 1.34, "magnetic_order": "none"}, "run_times": {"this_property": ["HSE06 single point with band energies (31 atoms, 40 k-points, bands at 5 k-points): 57 s on 32 vCPUs (AMD EPYC).", "HSE06 single point with band energies (31 atoms, 15 k-points, bands at 3 k-points): 62 s on 16 vCPUs (AMD EPYC).", "HSE06+SOC single point with band energies (31 atoms, 15 k-points, bands at 3 k-points): 12 min on 8 vCPUs (AMD EPYC).", "Together these used 2.4 vCPU-hours."]}}